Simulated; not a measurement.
{"formula": "HgIn2Se4", "space_group": "I-4", "property": "relaxed structure and ground state", "method": {"name": "AM05", "program": "VASP 6.6.1", "in_general": "The crystal is relaxed with density functional theory in VASP, a plane-wave PAW code, using AM05, a GGA functional, with spin. DFT starts from a learned potential's guess (PET-MAD or PET-OMat) where that lies near the starting structure, and from the starting structure too where the guess goes far. A few collinear magnetic orders are tried wherever a moment survives, and the relaxation keeps the starting symmetry unless such an order lowers it. All this is at 0 K, for perfectly ordered crystals, without zero-point energy, spin–orbit coupling, a Hubbard U or long-range dispersion forces. VASP gives the energies, forces and stresses, and our own optimiser moves the atoms and the cell, with the stress corrected for the finite cutoff."}, "values": {"volume_Å3_per_atom": 29.11, "density_g_per_cm3": 6.08, "formation_energy_eV_per_atom": -0.458, "band_gap_eV": 0.65, "least_direct_gap_eV": 0.65, "magnetic_order": "none"}, "structure": {"cell": {"a": 5.917, "c": 11.641}, "sites": [["Hg", "2a", 0, 0, 0], ["In", "2b", 0, 0, 0.5], ["In", "2c", 0, 0.5, 0.25], ["Se", "8g", 0.2254, 0.2651, 0.6374]], "relaxed_in": "AM05", "starting_structure": "a measured one from the Crystallography Open Database", "before_relaxation": {"space_group": "I-4", "cell": {"a": 5.764, "c": 11.8}, "sites": [["Hg", "2a", 0, 0, 0], ["In", "2b", 0, 0, 0.5], ["In", "2c", 0, 0.5, 0.25], ["Se", "8g", 0.23, 0.27, 0.637]]}}, "measured": ["Measured at an unlisted temperature: a = 5.764 Å and c = 11.800 Å (Hahn et al., Zeitschrift für anorganische und allgemeine Chemie 279, 241, 1955; COD 1537377). The relaxed volume is 4.0% larger. In the measured cell, the relaxed fractional coordinates put every atom within 0.04 Å of its measured place."], "notes_on_the_results": {"notes": ["Relaxed HgIn₂Se₄: space group I-4, 7 atoms in the primitive cell, 29.11 Å³ per atom, 6.08 g/cm³", "Neighbours: Hg has 4 Se at 2.67 Å [HgSe₄ tetrahedron]. In1 has 4 Se at 2.61 Å [InSe₄ tetrahedron, angles 104 to 112°]. In2 has 4 Se at 2.61 Å [InSe₄ tetrahedron, angles 105 to 120°]. Se has 2 In at 2.61 Å and 1 Hg at 2.67 Å.", "Formation energy: −0.458 eV per atom, from solid Hg (space group R-3m), tetragonal In (space group I4/mmm) and trigonal Se (space group P3_121).", "Magnetism: no moments survive from a start with parallel spins.", "Band gap (AM05): 0.65 eV, direct, at Γ."]}, "run_times": {"this_calculation": ["VASP, AM05 single point, 3 runs (7 atoms): from 29 s (3×3×3 k-mesh, spin-polarised, light settings) to 57 s (128 k-points) on 16 vCPUs, summing to 2.2 min.", "The learned potential PET-OMat, finite-difference Hessian to precondition DFT's relaxation (7 atoms): 11 s on 4 vCPUs (AMD EPYC).", "VASP, AM05 relaxation (7 atoms, 4×4×4 k-mesh, 3 steps): 95 s on 16 vCPUs (Intel Xeon).", "VASP, AM05 single point with band energies (7 atoms, 5×5×5 k-mesh, bands at 100 k-points): 2.1 min on 16 vCPUs (Intel Xeon).", "Together these used 94 vCPU-minutes."]}}